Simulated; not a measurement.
{"formula": "SrPt(PO4)2", "space_group": "C2/m", "property": "electric field gradients and quadrupole couplings", "method": {"name": "r²SCAN", "program": "dft", "known_error": "In our tests on 74 crystals, 83 quadrupole couplings of various elements lay typically 10% from the measured ones, and within 25% four times in five, though small ones can be far off."}, "notes": ["The gradients are for atoms at rest. Vzz is the tensor's principal value of largest size. A coupling is the size of eQVzz/h, for the isotope's tabulated quadrupole moment Q (Stone, IAEA, INDC(NDS)-0833, 2021). A site's number counts its element's sites in the structure's order.", "Spin–orbit coupling is left out, which can move the gradients at and beside Pt. In our tests it moved some heavy elements' by next to nothing, and Bi's in Bi₂Se₃ by over half.", "The remaining notes are on the crystal's structure and ground state.", "In our tests on compounds of Rh, Ir, Pd, Pt or Au with oxygen or a halogen, the gap in r²SCAN was typically 30 to 50% narrower than HSE06's, which may itself be too wide."], "values": {"sites": {"Sr": {"Vzz_1e21_V_per_m2": -9.28, "asymmetry": 0.24, "isotope": "87Sr", "quadrupole_coupling_size_MHz": 68.5, "highest_NQR_line_MHz": 11.4}, "Pt": {"Vzz_1e21_V_per_m2": null}, "P": {"Vzz_1e21_V_per_m2": -2.96, "asymmetry": 0.1}, "O1": {"Vzz_1e21_V_per_m2": 14.1, "asymmetry": 0.67, "Vzz_axis": "at 27° to its shortest bond (to P)", "isotope": "17O", "quadrupole_coupling_size_MHz": 8.76, "highest_NQR_line_MHz": 2.45}, "O2": {"Vzz_1e21_V_per_m2": 7.8, "asymmetry": 0.25, "Vzz_axis": "towards a neighbouring P", "isotope": "17O", "quadrupole_coupling_size_MHz": 4.83, "highest_NQR_line_MHz": 1.43}, "O3": {"Vzz_1e21_V_per_m2": 13.0, "asymmetry": 0.7, "Vzz_axis": "at 31° to its shortest bond (to P)", "isotope": "17O", "quadrupole_coupling_size_MHz": 8.05, "highest_NQR_line_MHz": 2.24}}}, "structure": {"cell": {"a": 7.9, "b": 5.192, "c": 7.467, "beta": 93.97}, "sites": [["Sr", "2a", 0, 0, 0], ["Pt", "2c", 0, 0, 0.5], ["P", "4i", 0.3707, 0, 0.7092], ["O", "4i", 0.2497, 0, 0.541], ["O", "4i", 0.3039, 0, 0.8933], ["O", "8j", 0.0132, 0.2554, 0.2997]], "relaxed_in": "r²SCAN", "starting_structure": "a calculated one, made by putting other elements into a structure from the Materials Project or the Crystallography Open Database and relaxing it with the learned potential PET-OMat"}, "ground_state": {"method": "r²SCAN", "program": "dft", "energy_above_hull_meV_per_atom": 0, "magnetic_order": "none"}, "notes_on_the_results": {"notes": ["In 10²¹ V/m², Vzz comes out as −7.05 (asymmetry 0.26) at Pt. That isn't given as a value, since it's what is left of large parts that cancel, on which our codes have disagreed.", "By Löwdin's projections, O1's p orbital along the axis of Vzz holds 1.47 electrons, and the two across it 1.79 each on average; O2's p orbital along the axis of Vzz holds 1.56 electrons, and the two across it 1.75 each on average; O3's p orbital along the axis of Vzz holds 1.48 electrons, and the two across it 1.78 each on average. These counts move charge from anions to cations, so they compare only between sites with like neighbours, and to about 0.03 electron. In our tests such counts followed large changes of a gradient, but not always those of about 10%."]}, "run_times": {"this_property": ["r²SCAN single point with electric field gradients (12 atoms, 256 k-points): 15 s on 4 vCPUs (AMD EPYC).", "r²SCAN single point (12 atoms, 256 k-points): 21 s on 4 vCPUs (AMD EPYC).", "Together these used 2.4 vCPU-minutes."]}}